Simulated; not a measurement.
{"formula": "La21Mn8C12Sb7", "space_group": "Fm-3m", "property": "surface energy and work function", "of": {"face": "(1 0 0)", "terminations": ["La5Sb5, with 2 C at 1.71 Å beneath it as cut", "2 C, with 4 La at 0.57 Å beneath it as cut"]}, "method": {"name": "r²SCAN on a slab", "program": "dft", "known_error": "In our r²SCAN tests on four faces of Fe and Ni, work functions were 0.25 to 1.0 eV too low, and Fe's mean surface energy matched measurement; other magnets' are untested."}, "notes": ["The slab was started in the crystal's magnetic order, and no other was tried at the face.", "The surface stress is rough: in our test on one face of a metal, it went from 0.8 to 1.9 N/m with the mesh and the thickness.", "The moments are sizes, for each element's outermost atoms, however deep those lie. Each is within a sphere whose radius is about 0.4 of its atom's shortest bond, so a change in that bond at the face changes the value by that alone.", "The cut breaks 14.5 La–La (3.94 to 4.00 Å), 12.3 La–Sb (3.41 to 4.00 Å), 2.9 La–C (2.54 Å) and 2.9 La–Mn (3.26 Å) bonds per nm², for the two new faces together.", "The slab's two sides differ, so its energy and stress are their means, and any pair of numbers is in the order of the terminations.", "The slab is bare and stoichiometric. A learned potential (PET-OMat) chose its cut and starting positions, from which r²SCAN relaxed it, with its middle held. A reconstruction may have been missed, and no other thickness was tried.", "The values leave out spin–orbit coupling.", "The remaining notes are on the crystal's structure and ground state.", "r²SCAN can give a metal moments that are too large, or that the real one lacks, and can choose the wrong order."], "caution": "Some of these results are doubtful; see the notes after them.", "structure": {"cell": {"a": 16.609}, "sites": [["La", "4a", 0, 0, 0], ["La", "32f", 0.1369, 0.1369, 0.1369], ["La", "48i", 0.5, 0.1702, 0.1702], ["Mn", "32f", 0.3065, 0.3065, 0.3065], ["C", "48g", 0.1043, 0.25, 0.25], ["Sb", "4b", 0.5, 0.5, 0.5], ["Sb", "24e", 0.2065, 0, 0]], "relaxed_in": "r²SCAN", "starting_structure": "a measured one from the Crystallography Open Database", "slab": {"atoms": 96, "thickness_A": 16.6, "surface_cell": {"a": 11.74, "b": 11.74, "gamma": 90.3}}}, "values": {"mean_surface_energy_J_per_m2": 0.87, "work_function_eV": [3.03, 2.84], "mean_tensile_surface_stress_averaged_over_directions_N_per_m": 0.8, "outer_atoms_move_out_from_slab_middle_A": [{"La": {"least": -0.16, "greatest": 0.22}, "Sb": {"least": -0.69, "greatest": -0.06}}, {"C": -0.44}], "moment_within_spheres_of_topmost_atoms_μB": [{"Mn": 2.65}, {"Mn": 2.2}], "their_moment_within_spheres_in_the_crystal_μB": [{"Mn": 2.38}, {"Mn": 2.38}]}, "ground_state": {"method": "r²SCAN", "program": "dft", "energy_above_hull_meV_per_atom": 0, "magnetic_order": "antiferromagnetic"}, "notes_on_the_results": {"notes": ["Those differ slightly, which adds to the error of any difference between the runs, and can by itself fail a check.", "The final run, on a finer mesh than the relaxation's, leaves forces of up to 0.20 eV/Å, so the moves are rough.", "The remaining notes are on the crystal's structure and ground state.", "In its magnetic order, a distortion strains the crystal by up to 0.3% and shifts atoms by up to 0.04 Å, which is averaged out in the structure that is given."]}, "run_times": {"this_property": ["The learned potential PET-OMat, first guess at the structure, which DFT may not use (48 atoms): 12 s on 4 vCPUs (Intel Xeon).", "The learned potential PET-OMat, screening and relaxations of candidate slabs, 3 runs (at most 96 atoms): from 55 s (1 face) to 2.1 min (3 faces) on 16 vCPUs (AMD EPYC), summing to 4.4 min.", "r²SCAN relaxation in a fixed cell (96 atoms, 16 k-points, spin-polarised, cell with vacuum, 12 steps): 6.8 h on 32 vCPUs (Intel Xeon).", "r²SCAN single point, 6 runs (spin-polarised): from 10 min (48 atoms, 200 k-points) to 23 min (96 atoms, 25 k-points, cell with vacuum) on 32 vCPUs (Intel Xeon), summing to 1.7 h.", "r²SCAN single point (48 atoms, 175 k-points, spin-polarised): 15 min on 16 vCPUs (Intel Xeon).", "r²SCAN relaxation in a fixed cell, 3 runs (96 atoms, spin-polarised, cell with vacuum, 8 steps): from 20 min (12 k-points) to 41 min (16 k-points) on 32 vCPUs (Intel Xeon), summing to 95 min.", "Together these used 327 vCPU-hours.", "These runs were for 4 cuts of its faces together."]}}